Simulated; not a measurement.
{"material": "amorphous La₀.₈Sr₀.₂O₁.₄ on 4H-SiC", "family": "amorphous insulators on GaN and silicon carbide", "design": {"channel": "4H-SiC", "host": "La", "guest": "Sr", "share": 0.2, "nitrogen": 0}, "what": "one periodic stack of amorphous La₀.₈Sr₀.₂O₁.₄ and 4H-SiC(0001), with two interfaces", "formula": "La28Sr7C120H24O61Si120", "method": "Quenched from the melt with the learned potential PET-MAD, and partly relaxed in r²SCAN with the channel's inner planes held. The barriers use this stack's line-up, HSE06 edges for the channel, and dielectric-dependent PBE0 edges for the vibrating glass. The channel is two mirrored halves, whose backs are capped with hydrogen and face each other across a gap.", "check_against_measurements": {"summary": "Barriers for holes were compared with 18 photoemission values from three groups, mostly of simple oxides on GaN. A change of insulator within one group's values was 0.63 eV off, against 1.03 eV for predicting no change, but among the metal oxides alone it was hardly better than predicting no change. Barriers for electrons failed the same check (1.6 eV off, no better than no change), and oxynitrides, the interface's own dipole and the other properties are unchecked.", "properties": {"barrier for holes": {"bar": "missed, with an error in a change of 0.63 eV, where 0.5 was allowed and predicting no change gives 1.03", "least_change_taken_as_resolved": "0.65 eV"}}, "failed": {"barrier for electrons": "an error in a change of 1.63 eV, against a bar of 0.50 and 1.60 for predicting no change"}}, "known_limit": "Against 12 measured cases on GaN and SiC, ten of this method's conduction edges were within about 0.8 eV, as often high as low. MgO's was about 3 eV too low, and that of an oxide of Al and Ti 1.5 eV too high. So a change in the barrier for electrons between insulators was no better than predicting none.", "caveats": ["By our own rule, a cell is partly crystallised if its cations' strongest Bragg peak is over half a perfect crystal's. Glassy ones have 0.15 to 0.4 of it, and some lie between.", "The hybrid's gaps of these glasses can miss those of real films by about 2 eV either way. Silica's is 9.9 eV against a measured 8.9 (Afanas'ev and Stesmans, 2000), and MgO's barriers on GaN are 2.3 eV for holes and 0.1 for electrons, against a measured 1.2 and 2.8 (Supardan and colleagues, 2019)."], "caution": "Some of these results are doubtful; see the notes after them.", "quench_ps": 13.8, "partly_crystallised": false, "strongest_bragg_peak_of_the_cations": 0.472, "barriers_ev": {"electrons": 0.641, "holes": 1.154}, "r2scan_gap_at_one_k_point_ev": 1.019, "largest_force_left_ev_angstrom": 0.166, "structure_from_learned_potential": {"lattice_angstrom": [[9.228, 5.328, 0.0], [-9.228, 5.328, 0.0], [0.0, 0.0, 46.358]], "sites_fractional": [["Si", 0.9982, 0.4993, 0.5944], ["Si", 0.1701, 0.8345, 0.5934], ["Si", 0.0004, 0.0022, 0.5934], ["Si", 0.1656, 0.3329, 0.5928], ["Si", 0.3376, 0.6657, 0.5924], ["Si", 0.3365, 0.1686, 0.5921], ["Si", 0.502, 0.4993, 0.5922], ["Si", 0.6659, 0.8325, 0.5852], ["Si", 0.5054, 0.9985, 0.5917], ["Si", 0.6654, 0.3322, 0.5911], ["Si", 0.8375, 0.6735, 0.5919], ["Si", 0.8331, 0.1689, 0.5867], ["C", 0.1676, 0.6654, 0.5794], ["C", 0.3373, 0.0004, 0.5786], ["C", 0.1667, 0.1668, 0.5786], ["C", 0.334, 0.4979, 0.5782], ["C", 0.4997, 0.8324, 0.5762], ["C", 0.5009, 0.3343, 0.5772], ["C", 0.6678, 0.6659, 0.577], ["C", 0.8346, 0.001, 0.5771], ["C", 0.6666, 0.1667, 0.5764], ["C", 0.8343, 0.5025, 0.5786], ["C", 0.0042, 0.8378, 0.5783], ["C", 0.0015, 0.3358, 0.5777], ["Si", 0.1663, 0.6663, 0.5381], ["Si", 0.3337, 0.9999, 0.5376], ["Si", 0.167, 0.1666, 0.5377], ["Si", 0.3331, 0.4991, 0.5375], ["Si", 0.4991, 0.8329, 0.5361], ["Si", 0.4998, 0.3336, 0.537], ["Si", 0.6666, 0.6658, 0.5364], ["Si", 0.8341, 0.0003, 0.536], ["Si", 0.6664, 0.1668, 0.5362], ["Si", 0.8341, 0.501, 0.5377], ["Si", 0.0015, 0.8344, 0.5376], ["Si", 0.0007, 0.3345, 0.5369], ["C", 0.1667, 0.5, 0.5234], ["C", 0.3333, 0.8333, 0.5234], ["C", 0.1667, 1.0, 0.5234], ["C", 0.3333, 0.3333, 0.5234], ["C", 0.5, 0.6667, 0.5234], ["C", 0.5, 0.1667, 0.5234], ["C", 0.6667, 0.5, 0.5234], ["C", 0.8333, 0.8333, 0.5234], ["C", 0.6667, 1.0, 0.5234], ["C", 0.8333, 0.3333, 0.5234], ["C", 0.0, 0.6667, 0.5234], ["C", 0.0, 0.1667, 0.5234], ["Si", 0.1667, 0.5, 0.4825], ["Si", 0.3333, 0.8333, 0.4825], ["Si", 0.1667, 1.0, 0.4825], ["Si", 0.3333, 0.3333, 0.4825], ["Si", 0.5, 0.6667, 0.4825], ["Si", 0.5, 0.1667, 0.4825], ["Si", 0.6667, 0.5, 0.4825], ["Si", 0.8333, 0.8333, 0.4825], ["Si", 0.6667, 1.0, 0.4825], ["Si", 0.8333, 0.3333, 0.4825], ["Si", 0.0, 0.6667, 0.4825], ["Si", 0.0, 0.1667, 0.4825], ["C", 0.1667, 0.6667, 0.4689], ["C", 0.3333, 0.0, 0.4689], ["C", 0.1667, 0.1667, 0.4689], ["C", 0.3333, 0.5, 0.4689], ["C", 0.5, 0.8333, 0.4689], ["C", 0.5, 0.3333, 0.4689], ["C", 0.6667, 0.6667, 0.4689], ["C", 0.8333, 0.0, 0.4689], ["C", 0.6667, 0.1667, 0.4689], ["C", 0.8333, 0.5, 0.4689], ["C", 0.0, 0.8333, 0.4689], ["C", 0.0, 0.3333, 0.4689], ["Si", 0.1667, 0.6667, 0.4282], ["Si", 0.3333, 0.0, 0.4282], ["Si", 0.1667, 0.1667, 0.4282], ["Si", 0.3333, 0.5, 0.4282], ["Si", 0.5, 0.8333, 0.4282], ["Si", 0.5, 0.3333, 0.4282], ["Si", 0.6667, 0.6667, 0.4282], ["Si", 0.8333, 0.0, 0.4282], ["Si", 0.6667, 0.1667, 0.4282], ["Si", 0.8333, 0.5, 0.4282], ["Si", 0.0, 0.8333, 0.4282], ["Si", 0.0, 0.3333, 0.4282], ["C", 1.0, 0.5, 0.4147], ["C", 0.1667, 0.8333, 0.4147], ["C", 0.0, 0.0, 0.4147], ["C", 0.1667, 0.3333, 0.4147], ["C", 0.3333, 0.6667, 0.4147], ["C", 0.3333, 0.1667, 0.4147], ["C", 0.5, 0.5, 0.4147], ["C", 0.6667, 0.8333, 0.4147], ["C", 0.5, 1.0, 0.4147], ["C", 0.6667, 0.3333, 0.4147], ["C", 0.8333, 0.6667, 0.4147], ["C", 0.8333, 0.1667, 0.4147], ["Si", 1.0, 0.5, 0.3739], ["Si", 0.1667, 0.8333, 0.3739], ["Si", 0.0, 0.0, 0.3739], ["Si", 0.1667, 0.3333, 0.3739], ["Si", 0.3333, 0.6667, 0.3739], ["Si", 0.3333, 0.1667, 0.3739], ["Si", 0.5, 0.5, 0.3739], ["Si", 0.6667, 0.8333, 0.3739], ["Si", 0.5, 1.0, 0.3739], ["Si", 0.6667, 0.3333, 0.3739], ["Si", 0.8333, 0.6667, 0.3739], ["Si", 0.8333, 0.1667, 0.3739], ["C", 0.1667, 0.6667, 0.3603], ["C", 0.3333, 0.0, 0.3603], ["C", 0.1667, 0.1667, 0.3603], ["C", 0.3333, 0.5, 0.3603], ["C", 0.5, 0.8333, 0.3603], ["C", 0.5, 0.3333, 0.3603], ["C", 0.6667, 0.6667, 0.3603], ["C", 0.8333, 0.0, 0.3603], ["C", 0.6667, 0.1667, 0.3603], ["C", 0.8333, 0.5, 0.3603], ["C", 0.0, 0.8333, 0.3603], ["C", 0.0, 0.3333, 0.3603], ["H", 0.1667, 0.6667, 0.3372], ["H", 0.3333, 0.0, 0.3372], ["H", 0.1667, 0.1667, 0.3372], ["H", 0.3333, 0.5, 0.3372], ["H", 0.5, 0.8333, 0.3372], ["H", 0.5, 0.3333, 0.3372], ["H", 0.6667, 0.6667, 0.3372], ["H", 0.8333, 0.0, 0.3372], ["H", 0.6667, 0.1667, 0.3372], ["H", 0.8333, 0.5, 0.3372], ["H", 0.0, 0.8333, 0.3372], ["H", 0.0, 0.3333, 0.3372], ["Si", 0.9997, 0.5035, 0.9989], ["Si", 0.16, 0.8368, 1.0], ["Si", 0.9982, 0.0037, 0.0013], ["Si", 0.1767, 0.332, 0.0005], ["Si", 0.3317, 0.6645, 0.9981], ["Si", 0.3312, 0.1648, 0.0044], ["Si", 0.503, 0.5042, 0.9989], ["Si", 0.6675, 0.838, 0.9975], ["Si", 0.4953, 0.9993, 0.9989], ["Si", 0.6665, 0.3317, 0.9985], ["Si", 0.8323, 0.6683, 0.9984], ["Si", 0.8404, 0.172, 0.9986], ["C", 0.1664, 0.6693, 0.0124], ["C", 0.3317, 0.9981, 0.0144], ["C", 0.1664, 0.1656, 0.0156], ["C", 0.3369, 0.5026, 0.0135], ["C", 0.498, 0.8331, 0.012], ["C", 0.5018, 0.3357, 0.013], ["C", 0.6676, 0.6704, 0.0124], ["C", 0.831, 0.0028, 0.0135], ["C", 0.6672, 0.1662, 0.0122], ["C", 0.8317, 0.5, 0.0125], ["C", 0.995, 0.8337, 0.0142], ["C", 0.007, 0.338, 0.0124], ["Si", 0.1666, 0.6668, 0.0536], ["Si", 0.3331, 0.9993, 0.0548], ["Si", 0.1666, 0.1664, 0.0555], ["Si", 0.3342, 0.5011, 0.0541], ["Si", 0.4998, 0.8331, 0.0534], ["Si", 0.5004, 0.3339, 0.0543], ["Si", 0.6671, 0.6678, 0.0536], ["Si", 0.8321, 0.0001, 0.054], ["Si", 0.667, 0.1664, 0.0536], ["Si", 0.833, 0.5, 0.0537], ["Si", 0.9985, 0.8328, 0.0544], ["Si", 0.0013, 0.3342, 0.0537], ["C", 0.1667, 0.5, 0.0678], ["C", 0.3333, 0.8333, 0.0678], ["C", 0.1667, 1.0, 0.0678], ["C", 0.3333, 0.3333, 0.0678], ["C", 0.5, 0.6667, 0.0678], ["C", 0.5, 0.1667, 0.0678], ["C", 0.6667, 0.5, 0.0678], ["C", 0.8333, 0.8333, 0.0678], ["C", 0.6667, 1.0, 0.0678], ["C", 0.8333, 0.3333, 0.0678], ["C", 0.0, 0.6667, 0.0678], ["C", 0.0, 0.1667, 0.0678], ["Si", 0.1667, 0.5, 0.1086], ["Si", 0.3333, 0.8333, 0.1086], ["Si", 0.1667, 1.0, 0.1086], ["Si", 0.3333, 0.3333, 0.1086], ["Si", 0.5, 0.6667, 0.1086], ["Si", 0.5, 0.1667, 0.1086], ["Si", 0.6667, 0.5, 0.1086], ["Si", 0.8333, 0.8333, 0.1086], ["Si", 0.6667, 1.0, 0.1086], ["Si", 0.8333, 0.3333, 0.1086], ["Si", 0.0, 0.6667, 0.1086], ["Si", 0.0, 0.1667, 0.1086], ["C", 0.1667, 0.6667, 0.1222], ["C", 0.3333, 0.0, 0.1222], ["C", 0.1667, 0.1667, 0.1222], ["C", 0.3333, 0.5, 0.1222], ["C", 0.5, 0.8333, 0.1222], ["C", 0.5, 0.3333, 0.1222], ["C", 0.6667, 0.6667, 0.1222], ["C", 0.8333, 0.0, 0.1222], ["C", 0.6667, 0.1667, 0.1222], ["C", 0.8333, 0.5, 0.1222], ["C", 0.0, 0.8333, 0.1222], ["C", 0.0, 0.3333, 0.1222], ["Si", 0.1667, 0.6667, 0.163], ["Si", 0.3333, 0.0, 0.163], ["Si", 0.1667, 0.1667, 0.163], ["Si", 0.3333, 0.5, 0.163], ["Si", 0.5, 0.8333, 0.163], ["Si", 0.5, 0.3333, 0.163], ["Si", 0.6667, 0.6667, 0.163], ["Si", 0.8333, 0.0, 0.163], ["Si", 0.6667, 0.1667, 0.163], ["Si", 0.8333, 0.5, 0.163], ["Si", 0.0, 0.8333, 0.163], ["Si", 0.0, 0.3333, 0.163], ["C", 1.0, 0.5, 0.1764], ["C", 0.1667, 0.8333, 0.1764], ["C", 0.0, 0.0, 0.1764], ["C", 0.1667, 0.3333, 0.1764], ["C", 0.3333, 0.6667, 0.1764], ["C", 0.3333, 0.1667, 0.1764], ["C", 0.5, 0.5, 0.1764], ["C", 0.6667, 0.8333, 0.1764], ["C", 0.5, 1.0, 0.1764], ["C", 0.6667, 0.3333, 0.1764], ["C", 0.8333, 0.6667, 0.1764], ["C", 0.8333, 0.1667, 0.1764], ["Si", 1.0, 0.5, 0.2173], ["Si", 0.1667, 0.8333, 0.2173], ["Si", 0.0, 0.0, 0.2173], ["Si", 0.1667, 0.3333, 0.2173], ["Si", 0.3333, 0.6667, 0.2173], ["Si", 0.3333, 0.1667, 0.2173], ["Si", 0.5, 0.5, 0.2173], ["Si", 0.6667, 0.8333, 0.2173], ["Si", 0.5, 1.0, 0.2173], ["Si", 0.6667, 0.3333, 0.2173], ["Si", 0.8333, 0.6667, 0.2173], ["Si", 0.8333, 0.1667, 0.2173], ["C", 0.1667, 0.6667, 0.2309], ["C", 0.3333, 0.0, 0.2309], ["C", 0.1667, 0.1667, 0.2309], ["C", 0.3333, 0.5, 0.2309], ["C", 0.5, 0.8333, 0.2309], ["C", 0.5, 0.3333, 0.2309], ["C", 0.6667, 0.6667, 0.2309], ["C", 0.8333, 0.0, 0.2309], ["C", 0.6667, 0.1667, 0.2309], ["C", 0.8333, 0.5, 0.2309], ["C", 0.0, 0.8333, 0.2309], ["C", 0.0, 0.3333, 0.2309], ["H", 0.1667, 0.6667, 0.2539], ["H", 0.3333, 0.0, 0.2539], ["H", 0.1667, 0.1667, 0.2539], ["H", 0.3333, 0.5, 0.2539], ["H", 0.5, 0.8333, 0.2539], ["H", 0.5, 0.3333, 0.2539], ["H", 0.6667, 0.6667, 0.2539], ["H", 0.8333, 0.0, 0.2539], ["H", 0.6667, 0.1667, 0.2539], ["H", 0.8333, 0.5, 0.2539], ["H", 0.0, 0.8333, 0.2539], ["H", 0.0, 0.3333, 0.2539], ["La", 0.8505, 0.967, 0.7194], ["O", 0.2275, 0.0906, 0.7883], ["O", 0.8897, 0.2754, 0.8287], ["O", 0.3311, 0.9176, 0.6914], ["O", 0.5304, 0.9949, 0.6259], ["Sr", 0.7299, 0.9228, 0.8612], ["La", 0.2211, 0.8805, 0.8029], ["O", 0.5744, 0.0115, 0.8381], ["O", 0.2473, 0.1217, 0.6807], ["O", 0.571, 0.5615, 0.8033], ["La", 0.1048, 0.4095, 0.9362], ["La", 0.0332, 0.1439, 0.8061], ["O", 0.6497, 0.2761, 0.7963], ["O", 0.165, 0.6235, 0.8322], ["O", 0.2488, 0.59, 0.8996], ["O", 0.9868, 0.4847, 0.6292], ["O", 0.497, 0.7013, 0.848], ["La", 0.6127, 0.7638, 0.6528], ["O", 0.9798, 0.0042, 0.6279], ["O", 0.7559, 0.7268, 0.6858], ["O", 0.749, 0.7376, 0.8924], ["O", 0.4776, 0.9999, 0.9637], ["La", 0.9813, 0.8812, 0.9324], ["Sr", 0.2137, 0.6685, 0.6646], ["La", 0.8239, 0.4984, 0.9268], ["O", 0.835, 0.691, 0.6264], ["La", 0.8953, 0.4646, 0.8], ["O", 0.6405, 0.7831, 0.7461], ["O", 0.9949, 0.7168, 0.7866], ["O", 0.8667, 0.0729, 0.7677], ["La", 0.668, 0.1027, 0.9318], ["O", 0.9003, 0.3332, 0.9021], ["La", 0.0122, 0.6666, 0.7324], ["O", 0.1081, 0.2182, 0.8564], ["La", 0.4143, 0.2643, 0.9398], ["O", 0.0028, 0.0246, 0.9672], ["O", 0.7279, 0.9823, 0.6793], ["O", 0.7538, 0.5545, 0.7471], ["Sr", 0.4385, 0.8323, 0.7271], ["O", 0.2191, 0.0632, 0.9159], ["La", 0.3659, 0.7997, 0.8646], ["O", 0.8761, 0.8868, 0.8256], ["O", 0.5408, 0.8893, 0.9033], ["Sr", 0.7072, 0.3105, 0.7283], ["O", 0.04, 0.9078, 0.7239], ["La", 0.447, 0.3186, 0.7887], ["O", 0.7571, 0.2802, 0.6792], ["La", 0.2891, 0.0888, 0.7266], ["O", 0.792, 0.5057, 0.8475], ["O", 0.1723, 0.8366, 0.6284], ["O", 0.5075, 0.5008, 0.9637], ["O", 0.9937, 0.6557, 0.6837], ["La", 0.5226, 0.6681, 0.9272], ["La", 0.0721, 0.4138, 0.8627], ["La", 0.5805, 0.5415, 0.8581], ["O", 0.3237, 0.6492, 0.9626], ["O", 0.4678, 0.2977, 0.841], ["O", 0.399, 0.846, 0.783], ["O", 0.3666, 0.6766, 0.6263], ["Sr", 0.965, 0.7506, 0.86], ["La", 0.7744, 0.5008, 0.6596], ["O", 0.3445, 0.177, 0.6268], ["O", 0.8342, 0.6677, 0.9629], ["O", 0.6576, 0.3243, 0.963], ["O", 0.204, 0.322, 0.966], ["La", 0.5685, 0.5588, 0.7188], ["O", 0.9388, 0.4174, 0.7539], ["La", 0.3299, 0.3503, 0.6612], ["La", 0.0503, 0.8908, 0.6644], ["O", 0.1526, 0.3301, 0.6276], ["La", 0.1309, 0.3799, 0.7396], ["O", 0.2025, 0.3702, 0.7886], ["O", 0.6658, 0.8429, 0.9622], ["O", 0.5122, 0.0887, 0.7446], ["O", 0.5479, 0.3683, 0.6864], ["La", 0.4829, 0.1171, 0.6616], ["La", 0.6597, 0.2498, 0.8544], ["O", 0.1474, 0.8515, 0.9658], ["O", 0.0237, 0.2212, 0.6994], ["La", 0.8968, 0.209, 0.658], ["Sr", 0.3693, 0.6199, 0.8011], ["O", 0.9959, 0.5072, 0.9632], ["O", 0.3673, 0.3385, 0.74], ["O", 0.5162, 0.5084, 0.627], ["O", 0.4291, 0.6051, 0.6839], ["O", 0.2056, 0.6133, 0.7276], ["O", 0.6577, 0.3134, 0.6253], ["La", 0.7796, 0.7437, 0.7835], ["La", 0.6306, 0.0539, 0.7866], ["O", 0.2297, 0.9289, 0.8522], ["O", 0.576, 0.2327, 0.9038], ["O", 0.0162, 0.6985, 0.9084], ["O", 0.4349, 0.423, 0.9014], ["Sr", 0.2718, 0.8064, 0.9319], ["La", 0.2749, 0.1574, 0.8709], ["O", 0.8576, 0.1895, 0.9636]]}, "structure_after_r2scan": {"lattice_angstrom": [[9.228, 5.328, 0.0], [-9.228, 5.328, 0.0], [0.0, 0.0, 46.358]], "sites_fractional": [["Si", 0.9961, 0.499, 0.5944], ["Si", 0.1703, 0.8339, 0.594], ["Si", 0.9999, 0.0014, 0.5931], ["Si", 0.1652, 0.3316, 0.5929], ["Si", 0.3348, 0.6638, 0.5925], ["Si", 0.3354, 0.1673, 0.5921], ["Si", 0.4974, 0.4953, 0.5927], ["Si", 0.6638, 0.8315, 0.5819], ["Si", 0.5073, 0.9984, 0.5919], ["Si", 0.6641, 0.3324, 0.5911], ["Si", 0.8366, 0.6713, 0.5926], ["Si", 0.8318, 0.1691, 0.5821], ["C", 0.1661, 0.6646, 0.5795], ["C", 0.3378, 0.9995, 0.5791], ["C", 0.1656, 0.1658, 0.5785], ["C", 0.332, 0.497, 0.5783], ["C", 0.4977, 0.831, 0.5762], ["C", 0.4998, 0.3334, 0.5772], ["C", 0.6663, 0.6653, 0.578], ["C", 0.8331, 0.0003, 0.577], ["C", 0.6655, 0.1671, 0.5761], ["C", 0.8327, 0.5016, 0.5787], ["C", 0.003, 0.8365, 0.5788], ["C", 0.0005, 0.3348, 0.578], ["Si", 0.1658, 0.666, 0.5383], ["Si", 0.3338, 0.9996, 0.538], ["Si", 0.1674, 0.1663, 0.5378], ["Si", 0.3326, 0.4983, 0.5377], ["Si", 0.498, 0.8323, 0.5357], ["Si", 0.4993, 0.3335, 0.5372], ["Si", 0.6659, 0.6651, 0.5363], ["Si", 0.8341, 0.0002, 0.535], ["Si", 0.6656, 0.1672, 0.5356], ["Si", 0.834, 0.5013, 0.5378], ["Si", 0.0021, 0.8342, 0.5379], ["Si", 0.0008, 0.3349, 0.5364], ["C", 0.1667, 0.5, 0.5234], ["C", 0.3333, 0.8333, 0.5234], ["C", 0.1667, 1.0, 0.5234], ["C", 0.3333, 0.3333, 0.5234], ["C", 0.5, 0.6667, 0.5234], ["C", 0.5, 0.1667, 0.5234], ["C", 0.6667, 0.5, 0.5234], ["C", 0.8333, 0.8333, 0.5234], ["C", 0.6667, 1.0, 0.5234], ["C", 0.8333, 0.3333, 0.5234], ["C", 0.0, 0.6667, 0.5234], ["C", 0.0, 0.1667, 0.5234], ["Si", 0.1667, 0.5, 0.4825], ["Si", 0.3333, 0.8333, 0.4825], ["Si", 0.1667, 1.0, 0.4825], ["Si", 0.3333, 0.3333, 0.4825], ["Si", 0.5, 0.6667, 0.4825], ["Si", 0.5, 0.1667, 0.4825], ["Si", 0.6667, 0.5, 0.4825], ["Si", 0.8333, 0.8333, 0.4825], ["Si", 0.6667, 1.0, 0.4825], ["Si", 0.8333, 0.3333, 0.4825], ["Si", 0.0, 0.6667, 0.4825], ["Si", 0.0, 0.1667, 0.4825], ["C", 0.1667, 0.6667, 0.4689], ["C", 0.3333, 0.0, 0.4689], ["C", 0.1667, 0.1667, 0.4689], ["C", 0.3333, 0.5, 0.4689], ["C", 0.5, 0.8333, 0.4689], ["C", 0.5, 0.3333, 0.4689], ["C", 0.6667, 0.6667, 0.4689], ["C", 0.8333, 0.0, 0.4689], ["C", 0.6667, 0.1667, 0.4689], ["C", 0.8333, 0.5, 0.4689], ["C", 0.0, 0.8333, 0.4689], ["C", 0.0, 0.3333, 0.4689], ["Si", 0.1667, 0.6667, 0.4282], ["Si", 0.3333, 0.0, 0.4282], ["Si", 0.1667, 0.1667, 0.4282], ["Si", 0.3333, 0.5, 0.4282], ["Si", 0.5, 0.8333, 0.4282], ["Si", 0.5, 0.3333, 0.4282], ["Si", 0.6667, 0.6667, 0.4282], ["Si", 0.8333, 0.0, 0.4282], ["Si", 0.6667, 0.1667, 0.4282], ["Si", 0.8333, 0.5, 0.4282], ["Si", 0.0, 0.8333, 0.4282], ["Si", 0.0, 0.3333, 0.4282], ["C", 1.0, 0.5, 0.4147], ["C", 0.1667, 0.8333, 0.4147], ["C", 0.0, 0.0, 0.4147], ["C", 0.1667, 0.3333, 0.4147], ["C", 0.3333, 0.6667, 0.4147], ["C", 0.3333, 0.1667, 0.4147], ["C", 0.5, 0.5, 0.4147], ["C", 0.6667, 0.8333, 0.4147], ["C", 0.5, 1.0, 0.4147], ["C", 0.6667, 0.3333, 0.4147], ["C", 0.8333, 0.6667, 0.4147], ["C", 0.8333, 0.1667, 0.4147], ["Si", 1.0, 0.5, 0.3739], ["Si", 0.1667, 0.8333, 0.3739], ["Si", 0.0, 0.0, 0.3739], ["Si", 0.1667, 0.3333, 0.3739], ["Si", 0.3333, 0.6667, 0.3739], ["Si", 0.3333, 0.1667, 0.3739], ["Si", 0.5, 0.5, 0.3739], ["Si", 0.6667, 0.8333, 0.3739], ["Si", 0.5, 1.0, 0.3739], ["Si", 0.6667, 0.3333, 0.3739], ["Si", 0.8333, 0.6667, 0.3739], ["Si", 0.8333, 0.1667, 0.3739], ["C", 0.1667, 0.6667, 0.3603], ["C", 0.3333, 0.0, 0.3603], ["C", 0.1667, 0.1667, 0.3603], ["C", 0.3333, 0.5, 0.3603], ["C", 0.5, 0.8333, 0.3603], ["C", 0.5, 0.3333, 0.3603], ["C", 0.6667, 0.6667, 0.3603], ["C", 0.8333, 0.0, 0.3603], ["C", 0.6667, 0.1667, 0.3603], ["C", 0.8333, 0.5, 0.3603], ["C", 0.0, 0.8333, 0.3603], ["C", 0.0, 0.3333, 0.3603], ["H", 0.1667, 0.6667, 0.3372], ["H", 0.3333, 0.0, 0.3372], ["H", 0.1667, 0.1667, 0.3372], ["H", 0.3333, 0.5, 0.3372], ["H", 0.5, 0.8333, 0.3372], ["H", 0.5, 0.3333, 0.3372], ["H", 0.6667, 0.6667, 0.3372], ["H", 0.8333, 0.0, 0.3372], ["H", 0.6667, 0.1667, 0.3372], ["H", 0.8333, 0.5, 0.3372], ["H", 0.0, 0.8333, 0.3372], ["H", 0.0, 0.3333, 0.3372], ["Si", 0.9983, 0.502, 0.9996], ["Si", 0.1597, 0.833, 0.9999], ["Si", 0.9969, 0.9992, 0.0008], ["Si", 0.1762, 0.331, 0.0006], ["Si", 0.3312, 0.6639, 0.9984], ["Si", 0.3308, 0.1637, 0.0095], ["Si", 0.5014, 0.5027, 0.9987], ["Si", 0.6664, 0.8361, 0.9974], ["Si", 0.498, 0.9994, 0.9989], ["Si", 0.6679, 0.3303, 0.9987], ["Si", 0.8315, 0.6656, 0.9983], ["Si", 0.8405, 0.1701, 0.9992], ["C", 0.1661, 0.6679, 0.0128], ["C", 0.3318, 0.9972, 0.0141], ["C", 0.1646, 0.1631, 0.0156], ["C", 0.3364, 0.5012, 0.0136], ["C", 0.4979, 0.8327, 0.0122], ["C", 0.5005, 0.3331, 0.0127], ["C", 0.6668, 0.6683, 0.0123], ["C", 0.8316, 0.0005, 0.0134], ["C", 0.6679, 0.1654, 0.0126], ["C", 0.8305, 0.4985, 0.013], ["C", 0.9954, 0.8315, 0.0139], ["C", 0.0069, 0.3368, 0.0127], ["Si", 0.1663, 0.6665, 0.0536], ["Si", 0.3329, 0.9986, 0.0553], ["Si", 0.1654, 0.1658, 0.0559], ["Si", 0.3342, 0.5014, 0.054], ["Si", 0.5001, 0.8331, 0.0533], ["Si", 0.5007, 0.334, 0.0549], ["Si", 0.6668, 0.6678, 0.0533], ["Si", 0.832, 0.9992, 0.0538], ["Si", 0.6676, 0.1661, 0.0535], ["Si", 0.8331, 0.4997, 0.0537], ["Si", 0.9979, 0.8319, 0.0541], ["Si", 0.0016, 0.3345, 0.0537], ["C", 0.1667, 0.5, 0.0678], ["C", 0.3333, 0.8333, 0.0678], ["C", 0.1667, 1.0, 0.0678], ["C", 0.3333, 0.3333, 0.0678], ["C", 0.5, 0.6667, 0.0678], ["C", 0.5, 0.1667, 0.0678], ["C", 0.6667, 0.5, 0.0678], ["C", 0.8333, 0.8333, 0.0678], ["C", 0.6667, 1.0, 0.0678], ["C", 0.8333, 0.3333, 0.0678], ["C", 0.0, 0.6667, 0.0678], ["C", 0.0, 0.1667, 0.0678], ["Si", 0.1667, 0.5, 0.1086], ["Si", 0.3333, 0.8333, 0.1086], ["Si", 0.1667, 1.0, 0.1086], ["Si", 0.3333, 0.3333, 0.1086], ["Si", 0.5, 0.6667, 0.1086], ["Si", 0.5, 0.1667, 0.1086], ["Si", 0.6667, 0.5, 0.1086], ["Si", 0.8333, 0.8333, 0.1086], ["Si", 0.6667, 1.0, 0.1086], ["Si", 0.8333, 0.3333, 0.1086], ["Si", 0.0, 0.6667, 0.1086], ["Si", 0.0, 0.1667, 0.1086], ["C", 0.1667, 0.6667, 0.1222], ["C", 0.3333, 0.0, 0.1222], ["C", 0.1667, 0.1667, 0.1222], ["C", 0.3333, 0.5, 0.1222], ["C", 0.5, 0.8333, 0.1222], ["C", 0.5, 0.3333, 0.1222], ["C", 0.6667, 0.6667, 0.1222], ["C", 0.8333, 0.0, 0.1222], ["C", 0.6667, 0.1667, 0.1222], ["C", 0.8333, 0.5, 0.1222], ["C", 0.0, 0.8333, 0.1222], ["C", 0.0, 0.3333, 0.1222], ["Si", 0.1667, 0.6667, 0.163], ["Si", 0.3333, 0.0, 0.163], ["Si", 0.1667, 0.1667, 0.163], ["Si", 0.3333, 0.5, 0.163], ["Si", 0.5, 0.8333, 0.163], ["Si", 0.5, 0.3333, 0.163], ["Si", 0.6667, 0.6667, 0.163], ["Si", 0.8333, 0.0, 0.163], ["Si", 0.6667, 0.1667, 0.163], ["Si", 0.8333, 0.5, 0.163], ["Si", 0.0, 0.8333, 0.163], ["Si", 0.0, 0.3333, 0.163], ["C", 1.0, 0.5, 0.1764], ["C", 0.1667, 0.8333, 0.1764], ["C", 0.0, 0.0, 0.1764], ["C", 0.1667, 0.3333, 0.1764], ["C", 0.3333, 0.6667, 0.1764], ["C", 0.3333, 0.1667, 0.1764], ["C", 0.5, 0.5, 0.1764], ["C", 0.6667, 0.8333, 0.1764], ["C", 0.5, 1.0, 0.1764], ["C", 0.6667, 0.3333, 0.1764], ["C", 0.8333, 0.6667, 0.1764], ["C", 0.8333, 0.1667, 0.1764], ["Si", 1.0, 0.5, 0.2173], ["Si", 0.1667, 0.8333, 0.2173], ["Si", 0.0, 0.0, 0.2173], ["Si", 0.1667, 0.3333, 0.2173], ["Si", 0.3333, 0.6667, 0.2173], ["Si", 0.3333, 0.1667, 0.2173], ["Si", 0.5, 0.5, 0.2173], ["Si", 0.6667, 0.8333, 0.2173], ["Si", 0.5, 1.0, 0.2173], ["Si", 0.6667, 0.3333, 0.2173], ["Si", 0.8333, 0.6667, 0.2173], ["Si", 0.8333, 0.1667, 0.2173], ["C", 0.1667, 0.6667, 0.2309], ["C", 0.3333, 0.0, 0.2309], ["C", 0.1667, 0.1667, 0.2309], ["C", 0.3333, 0.5, 0.2309], ["C", 0.5, 0.8333, 0.2309], ["C", 0.5, 0.3333, 0.2309], ["C", 0.6667, 0.6667, 0.2309], ["C", 0.8333, 0.0, 0.2309], ["C", 0.6667, 0.1667, 0.2309], ["C", 0.8333, 0.5, 0.2309], ["C", 0.0, 0.8333, 0.2309], ["C", 0.0, 0.3333, 0.2309], ["H", 0.1667, 0.6667, 0.2539], ["H", 0.3333, 0.0, 0.2539], ["H", 0.1667, 0.1667, 0.2539], ["H", 0.3333, 0.5, 0.2539], ["H", 0.5, 0.8333, 0.2539], ["H", 0.5, 0.3333, 0.2539], ["H", 0.6667, 0.6667, 0.2539], ["H", 0.8333, 0.0, 0.2539], ["H", 0.6667, 0.1667, 0.2539], ["H", 0.8333, 0.5, 0.2539], ["H", 0.0, 0.8333, 0.2539], ["H", 0.0, 0.3333, 0.2539], ["La", 0.838, 0.9378, 0.7213], ["O", 0.2349, 0.0886, 0.7943], ["O", 0.9005, 0.2347, 0.8342], ["O", 0.3676, 0.9419, 0.6975], ["O", 0.5469, 0.9967, 0.6254], ["Sr", 0.733, 0.8942, 0.8619], ["La", 0.2301, 0.8685, 0.798], ["O", 0.5798, 0.9846, 0.8384], ["O", 0.2268, 0.092, 0.6799], ["O", 0.5717, 0.5258, 0.8037], ["La", 0.1069, 0.4136, 0.9383], ["La", 0.0344, 0.1262, 0.8062], ["O", 0.6877, 0.2548, 0.7983], ["O", 0.1656, 0.5843, 0.8346], ["O", 0.2624, 0.5802, 0.9012], ["O", 0.9835, 0.4815, 0.629], ["O", 0.5028, 0.6713, 0.8484], ["La", 0.5948, 0.7375, 0.6546], ["O", 0.9691, 0.003, 0.6273], ["O", 0.7402, 0.7001, 0.6867], ["O", 0.7523, 0.7134, 0.8942], ["O", 0.4812, 0.004, 0.9639], ["La", 0.9878, 0.8693, 0.9321], ["Sr", 0.1939, 0.6357, 0.6639], ["La", 0.8189, 0.4891, 0.926], ["O", 0.8299, 0.6838, 0.6272], ["La", 0.9411, 0.4316, 0.7996], ["O", 0.6338, 0.7534, 0.7474], ["O", 0.9986, 0.6826, 0.786], ["O", 0.8533, 0.0476, 0.7678], ["La", 0.6755, 0.093, 0.9319], ["O", 0.9059, 0.3145, 0.9032], ["La", 0.9903, 0.6361, 0.7317], ["O", 0.1488, 0.2142, 0.8527], ["La", 0.42, 0.2569, 0.9378], ["O", 0.0061, 0.0162, 0.9665], ["O", 0.7222, 0.9608, 0.68], ["O", 0.7298, 0.5109, 0.7462], ["Sr", 0.4257, 0.8026, 0.729], ["O", 0.232, 0.045, 0.9139], ["La", 0.3709, 0.7736, 0.8629], ["O", 0.876, 0.862, 0.8249], ["O", 0.5473, 0.8789, 0.9028], ["Sr", 0.6901, 0.2684, 0.7303], ["O", 0.0285, 0.8867, 0.7287], ["La", 0.4833, 0.2827, 0.7899], ["O", 0.7494, 0.2659, 0.6802], ["La", 0.2761, 0.0775, 0.7274], ["O", 0.8022, 0.4818, 0.8503], ["O", 0.1725, 0.8357, 0.629], ["O", 0.5043, 0.4933, 0.9637], ["O", 0.989, 0.6507, 0.6819], ["La", 0.5235, 0.6585, 0.9269], ["La", 0.0907, 0.3878, 0.8656], ["La", 0.5888, 0.5127, 0.8591], ["O", 0.3222, 0.6481, 0.9631], ["O", 0.4913, 0.2698, 0.8413], ["O", 0.3981, 0.8029, 0.7837], ["O", 0.3646, 0.6789, 0.6264], ["Sr", 0.978, 0.7218, 0.8589], ["La", 0.7626, 0.4852, 0.6607], ["O", 0.3398, 0.1745, 0.6267], ["O", 0.8342, 0.6642, 0.9629], ["O", 0.6577, 0.3234, 0.9635], ["O", 0.2026, 0.3151, 0.9665], ["La", 0.5511, 0.5293, 0.7207], ["O", 0.9286, 0.3962, 0.7493], ["La", 0.3108, 0.3252, 0.662], ["La", 0.0286, 0.8728, 0.6633], ["O", 0.1488, 0.329, 0.6276], ["La", 0.122, 0.3664, 0.7366], ["O", 0.1319, 0.3661, 0.7875], ["O", 0.6626, 0.841, 0.9623], ["O", 0.4708, 0.0803, 0.757], ["O", 0.5267, 0.3399, 0.6866], ["La", 0.4722, 0.1035, 0.6614], ["La", 0.6886, 0.2326, 0.8563], ["O", 0.1545, 0.848, 0.9657], ["O", 0.0176, 0.2014, 0.6969], ["La", 0.8807, 0.1829, 0.6589], ["Sr", 0.3646, 0.5765, 0.8019], ["O", 0.9911, 0.5045, 0.9642], ["O", 0.3427, 0.3219, 0.7416], ["O", 0.5074, 0.5004, 0.6276], ["O", 0.4135, 0.5816, 0.6845], ["O", 0.1911, 0.6014, 0.7232], ["O", 0.6554, 0.3081, 0.6252], ["La", 0.7792, 0.7088, 0.7849], ["La", 0.6304, 0.016, 0.7899], ["O", 0.2347, 0.895, 0.8478], ["O", 0.5907, 0.2322, 0.9051], ["O", 0.0234, 0.6862, 0.909], ["O", 0.4466, 0.4115, 0.9024], ["Sr", 0.2821, 0.81, 0.9309], ["La", 0.2873, 0.1208, 0.8668], ["O", 0.8579, 0.1874, 0.9644]]}, "definitions": "The barrier for holes is the channel's valence edge less the insulator's, and that for electrons is the insulator's conduction edge less the channel's. By our own rule, the glass's valence edge passes over one filled level for every 20 anions, which in oxides usually puts it 0.2 to 0.7 eV under the highest, and with nitrogen can put it further. Its conduction edge passes over up to as many empty levels that are spread over fewer than ten atoms.", "notes_on_the_results": {"caveats": ["Half or more of this design's stacks partly crystallised, so its mean barriers aren't those of a wholly amorphous insulator."]}, "run_times": ["r²SCAN and HSE06 on the channel's crystal (8 atoms): 8 s on 16 vCPUs (Intel Xeon).", "melt, quench and vibrations of the glass with PET-MAD, 6 runs (96 atoms): 636 to 1,810 s each on 4 vCPUs (AMD EPYC, Intel Xeon).", "r²SCAN relaxation of the glass in the DFT code, 6 runs (96 atoms): 175 to 1,143 s each on 16 vCPUs (Intel Xeon).", "levels of the glass in the DFT code, once with HSE06 and twice with dielectric-dependent PBE0, 6 runs (96 atoms): 514 to 843 s each on 16 vCPUs (Intel Xeon).", "melt and quench of the insulator on the channel with PET-MAD, 10 runs (264 atoms): 719 to 1,829 s each on 16 vCPUs (AMD EPYC, Intel Xeon).", "r²SCAN relaxation of the stack in the DFT code, 10 runs (360 atoms): 271 to 690 s each on 16 vCPUs (AMD EPYC, Intel Xeon)."]}